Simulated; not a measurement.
{"formula": "Ba6PSe2I3", "space_group": "C2/m", "property": "relaxed structure and formation energy", "method": {"name": "r²SCAN+rVV10", "program": "dft"}, "notes": ["A learned potential took the relaxation's first steps, and DFT finished it. No distortion of lower symmetry was looked for, except any that an order of spins or orbitals brings, so the crystal may be unstable against one.", "The values with spin–orbit coupling rest on a further run, with no atom moved. All the others leave it out.", "The hull is built from a list of measured and predicted phases of these elements, in the same method. Most of those were relaxed by a learned potential and then loosely by DFT, which in a few left the potential's cell as it was.", "The states at the Fermi level are averaged over about 0.1 eV.", "A label such as Ba1 counts that element's sites, in the structure's order.", "Our list of phases has no other structure of this formula, so none was compared."], "values": {"formation_energy_eV_per_atom": -1.931, "energy_above_hull_meV_per_atom": 0, "cohesive_energy_eV_per_atom": 4.15, "band_gap_eV": 0.0, "states_at_fermi_level_per_eV_per_atom": 0.4, "unenhanced_sommerfeld_coefficient_mJ_per_K2_per_mol_of_atoms": 0.94, "density_g_per_cm3": 4.96, "volume_Å3_per_atom": 38.85, "magnetic_order": "none", "formation_energy_with_spin_orbit_eV_per_atom": -1.924, "band_gap_with_spin_orbit_eV": 0.0, "states_at_fermi_level_with_spin_orbit_per_eV_per_atom": 0.4, "dimensions_of_bonding": 3, "is_polar": false, "nearest_neighbours_Å": {"Ba–P": 3.16, "Ba–Se": 3.25, "Ba–I": 3.55}, "neighbours": {"Ba1": "1 P at 3.16 Å, 2 Se at 3.25 Å and 3 I (2 at 3.57 and 1 at 3.62 Å) [BaPSe₂I₃ octahedron, angles 82 to 95°]", "Ba2": "1 P at 3.16 Å, 2 Se at 3.25 Å and 3 I (2 at 3.55 and 1 at 3.61 Å) [BaPSe₂I₃ octahedron, angles 82 to 95°]", "P": "6 Ba at 3.16 Å", "Se": "6 Ba at 3.25 Å", "I1": "6 Ba (4 at 3.55 and 2 at 3.62 Å)", "I2": "6 Ba (2 at 3.55, 2 at 3.57 and 2 at 3.61 Å)"}, "lowest_mixture_of_other_formulas": [{"formula": "Ba4PSeI2", "space_group": "P2/m", "share_of_atoms": 0.667, "formation_energy_eV_per_atom": -1.88, "structure_is_from": "Alexandria"}, {"formula": "Ba2SeI", "space_group": "R-3m", "share_of_atoms": 0.333, "formation_energy_eV_per_atom": -2.019, "structure_is_from": "Alexandria"}], "energy_above_that_mixture_meV_per_atom": -5}, "structure": {"cell": {"a": 8.179, "b": 14.155, "c": 8.502, "beta": 108.67}, "sites": [["Ba", "4i", 0.253, 0, 0.786], ["Ba", "8j", 0.2329, 0.1623, 0.2122], ["P", "2a", 0, 0, 0], ["Se", "4g", 0, 0.3337, 0], ["I", "2d", 0, 0.5, 0.5], ["I", "4h", 0, 0.1694, 0.5]], "relaxed_in": "r²SCAN+rVV10", "before_relaxation": {"source": "a calculated one from the Alexandria database", "space_group": "C2/m", "cell": {"a": 8.264, "b": 14.3, "c": 8.67, "beta": 108.48}, "sites": [["Ba", "4i", 0.253, 0, 0.789], ["Ba", "8j", 0.2315, 0.1618, 0.2093], ["P", "2a", 0, 0, 0], ["Se", "4g", 0, 0.3337, 0], ["I", "2d", 0, 0.5, 0.5], ["I", "4h", 0, 0.1692, 0.5]]}}, "notes_on_the_results": {"notes": ["Through its 1 P, 2 Se and 3 I, each Ba shares edges with 12 Ba, and corners with 6 Ba (Ba–P/Se/I–Ba 177 to 180°).", "The formation energy is relative to bcc Ba, black P (measured enthalpies usually start from red P or else from white P, which lies higher), trigonal Se and solid I₂.", "No moments survive from a start with parallel spins."], "on_the_method": {"known_error": "On compounds with a large volume per atom in our tests, it missed measured formation enthalpies by 0.06 eV per atom and volumes by 1.7% on average. Its competing phases and elements may have used any of our builds. Put on one zero, their energies agreed within 0.13 meV per atom in nine of ten, but about one magnetic run in fifty ended in another state."}}, "run_times": {"relaxation_and_ground_state": ["The learned potential PET-MAD, first guess at the structure, which DFT may not use (12 atoms): 15 s on 4 vCPUs (AMD EPYC).", "r²SCAN+rVV10 single point (12 atoms, 3×3×3 k-mesh, spin-polarised): 45 s on 4 vCPUs (Intel Xeon).", "r²SCAN+rVV10 single point, 2 runs (12 atoms, 80 k-points, light settings): 12 s and 29 s (spin-polarised) on 16 vCPUs (Intel Xeon).", "r²SCAN+rVV10 relaxation, 2 runs (12 atoms): 12 s (192 k-points, 3 steps) and 13 s (100 k-points, 6 steps) on 16 vCPUs (AMD EPYC).", "r²SCAN+rVV10 single point with band energies (12 atoms, 96 k-points, bands at 150 k-points): 35 s on 16 vCPUs (Intel Xeon).", "r²SCAN+rVV10 single point with density of states (12 atoms, 36 k-points, 288-point k-mesh for the density of states): 9 s on 16 vCPUs (AMD EPYC).", "r²SCAN+rVV10+SOC single point with density of states (12 atoms, 36 k-points, 288-point k-mesh for the density of states): 1.9 min on 16 vCPUs (Intel Xeon).", "Together these used 64 vCPU-minutes."]}}